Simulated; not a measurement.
{"series": "F, at the dangling bond that H112 leaves in a stack of SiO₂ on relaxed Si₀.₇₅Ge₀.₂₅(001), and in stacks of the same bonding, by the channel's share of Ge", "what_changes": "the channel's share of Ge", "about": "These values are gathered from the members' own records, and the series may have further members that aren't given here. A pair of members is compared in the methods that have both. The methods disagree on it if two put it in opposite orders, each by more than any stated margin, and it's otherwise too close to tell if one is within that margin. Signs are counted likewise. A percentage is null where the mean size is within the margin. Agreement between methods doesn't show that they're right.", "quantities": [{"quantity": "the binding energy against the free atoms or radicals, in eV, with the Fermi level at mid-gap in the material that each member names", "methods_and_checks": [{"for": ["25%: a dangling bond on Ge, backed by three Si, with Si₀.₇₅Ge₀.₂₅"], "about": "Plane-wave PAW DFT, with waves that fade out about a cutoff of 510 eV and end at 561, the one k-point (¼, ¼, ¼) and 0.01 eV of Gaussian smearing. The meta-GGA r²SCAN and the screened hybrid HSE06 each relaxed all the atoms, at a fixed lattice. The learned potential PET-MAD proposed the forms. Each defect is in its lowest held charge, and a group such as OH is whole unless a note says otherwise. A layer's band edges are calculated apart, in the same functional on a k-mesh, and lined up by the potential at its inner atoms. They are the bulk material's, and lack a thin layer's confinement, though a monolayer's are those of the lone sheet. A crystal's have r²SCAN's shift from spin–orbit coupling, which nothing else has, and a glass's lie in the tails of its bands. Against 10 measured activation energies of H₂'s reaction with dangling bonds and of the H's loss, with zero-point terms, HSE06 was 0.35 eV off on average (16% of their size). That missed our marks, but beat predicting no change between like cases. The others' mean misses were: HISS 0.36 eV (17%), r²SCAN 0.39 eV (18%). At the Si and Ge of a channel, its barriers counted from H₂ in the gas were on average 0.33 eV too low (21%), and its energies to free an H atom 0.48 eV too high (18%). Some of the measured barriers count from H₂ dissolved in the oxide, which could move that first error by 0.1 eV (6%) either way. Those are all in Si, SiGe, SiC or SiO₂, and no other material's, passivant's or step's energy was checked. r²SCAN's anharmonic X–H stretches were on average 2.6% from 12 measured ones, some of them on free surfaces. That failed our check, as it did no better between like cases than predicting no change. Against 10 measured levels of dangling bonds at Si and SiC under SiO₂, HSE06 was 0.58 eV off on average (28% of the gap). That failed our check, as it did no better between like cases than predicting no change. On Si its +1/0 levels were on average 0.31 eV too low (28%), and its 0/−1 levels 0.13 eV too high (12%). On SiC those of a C adatom over a second-layer C, which may not be the measured centre, were 2.01 eV too high (62%). Against 46 measured levels of main-group defects in bulk crystals, placed in the middle of such stacks' channels, HSE06 gave a value for 43, and was 0.13 eV off on average (7% of the gap). That missed our marks, but beat predicting no change between like cases. Against 24 measured levels of transition metals placed likewise, HSE06 was 0.18 eV off on average (13% of the gap). That passed our check. Against 9 measured levels in insulators, which are less surely assigned, HSE06 gave a value for 7, and was 0.54 eV off on average (8% of the insulator's calculated gap), mostly too low. That missed our marks, but beat predicting no change between like cases. Against 36 measured valence offsets at insulators, HSE06 was 0.73 eV off on average (36% of their size), mostly too low. That missed our marks, but beat predicting no change between like cases. HSE06's isotropic hyperfine couplings were a median of 22% from 9 measured ones. That missed our marks, but beat predicting no change between like cases. On SiO₂ on relaxed Si₀.₇₅Ge₀.₂₅(001): The alloy's order has two planes of pure Si and two of half Ge in turn, which a trend with depth will follow."}, {"for": ["50%: a dangling bond on Ge, backed by two Si and one Ge, with Si₀.₅Ge₀.₅"], "about": "Plane-wave PAW DFT, with waves that fade out about a cutoff of 510 eV and end at 561, the one k-point (¼, ¼, ¼) and 0.01 eV of Gaussian smearing. The meta-GGA r²SCAN and the screened hybrid HSE06 each relaxed all the atoms, at a fixed lattice. The learned potential PET-MAD proposed the forms. Each defect is in its lowest held charge, and a group such as OH is whole unless a note says otherwise. A layer's band edges are calculated apart, in the same functional on a k-mesh, and lined up by the potential at its inner atoms. They are the bulk material's, and lack a thin layer's confinement, though a monolayer's are those of the lone sheet. A crystal's have r²SCAN's shift from spin–orbit coupling, which nothing else has, and a glass's lie in the tails of its bands. Against 10 measured activation energies of H₂'s reaction with dangling bonds and of the H's loss, with zero-point terms, HSE06 was 0.35 eV off on average (16% of their size). That missed our marks, but beat predicting no change between like cases. The others' mean misses were: HISS 0.36 eV (17%), r²SCAN 0.39 eV (18%). At the Si and Ge of a channel, its barriers counted from H₂ in the gas were on average 0.33 eV too low (21%), and its energies to free an H atom 0.48 eV too high (18%). Some of the measured barriers count from H₂ dissolved in the oxide, which could move that first error by 0.1 eV (6%) either way. Those are all in Si, SiGe, SiC or SiO₂, and no other material's, passivant's or step's energy was checked. r²SCAN's anharmonic X–H stretches were on average 2.6% from 12 measured ones, some of them on free surfaces. That failed our check, as it did no better between like cases than predicting no change. Against 10 measured levels of dangling bonds at Si and SiC under SiO₂, HSE06 was 0.58 eV off on average (28% of the gap). That failed our check, as it did no better between like cases than predicting no change. On Si its +1/0 levels were on average 0.31 eV too low (28%), and its 0/−1 levels 0.13 eV too high (12%). On SiC those of a C adatom over a second-layer C, which may not be the measured centre, were 2.01 eV too high (62%). Against 46 measured levels of main-group defects in bulk crystals, placed in the middle of such stacks' channels, HSE06 gave a value for 43, and was 0.13 eV off on average (7% of the gap). That missed our marks, but beat predicting no change between like cases. Against 24 measured levels of transition metals placed likewise, HSE06 was 0.18 eV off on average (13% of the gap). That passed our check. Against 9 measured levels in insulators, which are less surely assigned, HSE06 gave a value for 7, and was 0.54 eV off on average (8% of the insulator's calculated gap), mostly too low. That missed our marks, but beat predicting no change between like cases. Against 36 measured valence offsets at insulators, HSE06 was 0.73 eV off on average (36% of their size), mostly too low. That missed our marks, but beat predicting no change between like cases. HSE06's isotropic hyperfine couplings were a median of 22% from 9 measured ones. That missed our marks, but beat predicting no change between like cases. For SiO₂ on relaxed Si₀.₅Ge₀.₅(001), the HSE06 barrier for electrons from Si₀.₅Ge₀.₅ into amorphous SiO₂, as a mean over its interfaces, is 0.82 eV (27%) under one laboratory's measurement. "}, {"for": ["75%: a dangling bond on Ge, backed by two Ge and one Si, with Si₀.₂₅Ge₀.₇₅"], "about": "Plane-wave PAW DFT, with waves that fade out about a cutoff of 510 eV and end at 561, the one k-point (¼, ¼, ¼) and 0.01 eV of Gaussian smearing. The meta-GGA r²SCAN and the screened hybrid HSE06 each relaxed all the atoms, at a fixed lattice. The learned potential PET-MAD proposed the forms. Each defect is in its lowest held charge, and a group such as OH is whole unless a note says otherwise. A layer's band edges are calculated apart, in the same functional on a k-mesh, and lined up by the potential at its inner atoms. They are the bulk material's, and lack a thin layer's confinement, though a monolayer's are those of the lone sheet. A crystal's have r²SCAN's shift from spin–orbit coupling, which nothing else has, and a glass's lie in the tails of its bands. Against 10 measured activation energies of H₂'s reaction with dangling bonds and of the H's loss, with zero-point terms, HSE06 was 0.35 eV off on average (16% of their size). That missed our marks, but beat predicting no change between like cases. The others' mean misses were: HISS 0.36 eV (17%), r²SCAN 0.39 eV (18%). At the Si and Ge of a channel, its barriers counted from H₂ in the gas were on average 0.33 eV too low (21%), and its energies to free an H atom 0.48 eV too high (18%). Some of the measured barriers count from H₂ dissolved in the oxide, which could move that first error by 0.1 eV (6%) either way. Those are all in Si, SiGe, SiC or SiO₂, and no other material's, passivant's or step's energy was checked. r²SCAN's anharmonic X–H stretches were on average 2.6% from 12 measured ones, some of them on free surfaces. That failed our check, as it did no better between like cases than predicting no change. Against 10 measured levels of dangling bonds at Si and SiC under SiO₂, HSE06 was 0.58 eV off on average (28% of the gap). That failed our check, as it did no better between like cases than predicting no change. On Si its +1/0 levels were on average 0.31 eV too low (28%), and its 0/−1 levels 0.13 eV too high (12%). On SiC those of a C adatom over a second-layer C, which may not be the measured centre, were 2.01 eV too high (62%). Against 46 measured levels of main-group defects in bulk crystals, placed in the middle of such stacks' channels, HSE06 gave a value for 43, and was 0.13 eV off on average (7% of the gap). That missed our marks, but beat predicting no change between like cases. Against 24 measured levels of transition metals placed likewise, HSE06 was 0.18 eV off on average (13% of the gap). That passed our check. Against 9 measured levels in insulators, which are less surely assigned, HSE06 gave a value for 7, and was 0.54 eV off on average (8% of the insulator's calculated gap), mostly too low. That missed our marks, but beat predicting no change between like cases. Against 36 measured valence offsets at insulators, HSE06 was 0.73 eV off on average (36% of their size), mostly too low. That missed our marks, but beat predicting no change between like cases. HSE06's isotropic hyperfine couplings were a median of 22% from 9 measured ones. That missed our marks, but beat predicting no change between like cases. For SiO₂ on relaxed Si₀.₂₅Ge₀.₇₅(001), the HSE06 barrier for electrons from Si₀.₂₅Ge₀.₇₅ into amorphous SiO₂, as a mean over its interfaces, is 0.81 eV (26%) under one laboratory's measurement. On SiO₂ on relaxed Si₀.₂₅Ge₀.₇₅(001): The alloy's order has two planes of pure Ge and two of half Ge in turn, which a trend with depth will follow."}], "members": [{"member": "25%: a dangling bond on Ge, backed by three Si, with Si₀.₇₅Ge₀.₂₅", "note": "The stack was built round an H atom at this site, so a larger passivant may have less room than one that was there as the insulator grew.", "HSE06": 4.52, "HISS": 4.6, "r²SCAN": 4.67}, {"member": "50%: a dangling bond on Ge, backed by two Si and one Ge, with Si₀.₅Ge₀.₅", "note": "The stack was built round an H atom at this site, so a larger passivant may have less room than one that was there as the insulator grew.", "HSE06": 4.59, "HISS": 4.67, "r²SCAN": 4.7}, {"member": "75%: a dangling bond on Ge, backed by two Ge and one Si, with Si₀.₂₅Ge₀.₇₅", "note": "At mid-gap HSE06 has the charge −1 when bare, and 0 with the passivant. The stack was built round an H atom at this site, so a larger passivant may have less room than one that was there as the insulator grew.", "HSE06": 4.56, "HISS": 4.73, "r²SCAN": 4.69}], "agreement": {"margin": 0.05, "all methods": {"on_each_member's_sign": {"agree": 3, "disagree": 0}, "on_each_pair's_order": {"agree": 0, "disagree": 0, "too_close_to_tell": 3}}, "HISS against HSE06": {"on_each_member's_sign": {"agree": 3, "disagree": 0}, "on_each_pair's_order": {"agree": 1, "disagree": 0, "too_close_to_tell": 2}, "mean_difference": 0.11, "mean_absolute_difference_as_percent_of_the_mean_size": 2.4, "mean_absolute_difference_in_changes_between_members_as_percent_of_their_mean_size": null}, "r²SCAN against HSE06": {"on_each_member's_sign": {"agree": 3, "disagree": 0}, "on_each_pair's_order": {"agree": 0, "disagree": 0, "too_close_to_tell": 3}, "mean_difference": 0.13, "mean_absolute_difference_as_percent_of_the_mean_size": 2.9, "mean_absolute_difference_in_changes_between_members_as_percent_of_their_mean_size": null}}}, {"quantity": "the energy that passivation takes up, in eV, with atoms exchanged with their elements and the Fermi level at mid-gap in the material that each member names", "methods_and_checks": [{"for": ["25%: a dangling bond on Ge, backed by three Si, with Si₀.₇₅Ge₀.₂₅"], "about": "Plane-wave PAW DFT, with waves that fade out about a cutoff of 510 eV and end at 561, the one k-point (¼, ¼, ¼) and 0.01 eV of Gaussian smearing. The meta-GGA r²SCAN and the screened hybrid HSE06 each relaxed all the atoms, at a fixed lattice. The learned potential PET-MAD proposed the forms. Each defect is in its lowest held charge, and a group such as OH is whole unless a note says otherwise. A layer's band edges are calculated apart, in the same functional on a k-mesh, and lined up by the potential at its inner atoms. They are the bulk material's, and lack a thin layer's confinement, though a monolayer's are those of the lone sheet. A crystal's have r²SCAN's shift from spin–orbit coupling, which nothing else has, and a glass's lie in the tails of its bands. Against 10 measured activation energies of H₂'s reaction with dangling bonds and of the H's loss, with zero-point terms, HSE06 was 0.35 eV off on average (16% of their size). That missed our marks, but beat predicting no change between like cases. The others' mean misses were: HISS 0.36 eV (17%), r²SCAN 0.39 eV (18%). At the Si and Ge of a channel, its barriers counted from H₂ in the gas were on average 0.33 eV too low (21%), and its energies to free an H atom 0.48 eV too high (18%). Some of the measured barriers count from H₂ dissolved in the oxide, which could move that first error by 0.1 eV (6%) either way. Those are all in Si, SiGe, SiC or SiO₂, and no other material's, passivant's or step's energy was checked. r²SCAN's anharmonic X–H stretches were on average 2.6% from 12 measured ones, some of them on free surfaces. That failed our check, as it did no better between like cases than predicting no change. Against 10 measured levels of dangling bonds at Si and SiC under SiO₂, HSE06 was 0.58 eV off on average (28% of the gap). That failed our check, as it did no better between like cases than predicting no change. On Si its +1/0 levels were on average 0.31 eV too low (28%), and its 0/−1 levels 0.13 eV too high (12%). On SiC those of a C adatom over a second-layer C, which may not be the measured centre, were 2.01 eV too high (62%). Against 46 measured levels of main-group defects in bulk crystals, placed in the middle of such stacks' channels, HSE06 gave a value for 43, and was 0.13 eV off on average (7% of the gap). That missed our marks, but beat predicting no change between like cases. Against 24 measured levels of transition metals placed likewise, HSE06 was 0.18 eV off on average (13% of the gap). That passed our check. Against 9 measured levels in insulators, which are less surely assigned, HSE06 gave a value for 7, and was 0.54 eV off on average (8% of the insulator's calculated gap), mostly too low. That missed our marks, but beat predicting no change between like cases. Against 36 measured valence offsets at insulators, HSE06 was 0.73 eV off on average (36% of their size), mostly too low. That missed our marks, but beat predicting no change between like cases. HSE06's isotropic hyperfine couplings were a median of 22% from 9 measured ones. That missed our marks, but beat predicting no change between like cases. On SiO₂ on relaxed Si₀.₇₅Ge₀.₂₅(001): The alloy's order has two planes of pure Si and two of half Ge in turn, which a trend with depth will follow."}, {"for": ["50%: a dangling bond on Ge, backed by two Si and one Ge, with Si₀.₅Ge₀.₅"], "about": "Plane-wave PAW DFT, with waves that fade out about a cutoff of 510 eV and end at 561, the one k-point (¼, ¼, ¼) and 0.01 eV of Gaussian smearing. The meta-GGA r²SCAN and the screened hybrid HSE06 each relaxed all the atoms, at a fixed lattice. The learned potential PET-MAD proposed the forms. Each defect is in its lowest held charge, and a group such as OH is whole unless a note says otherwise. A layer's band edges are calculated apart, in the same functional on a k-mesh, and lined up by the potential at its inner atoms. They are the bulk material's, and lack a thin layer's confinement, though a monolayer's are those of the lone sheet. A crystal's have r²SCAN's shift from spin–orbit coupling, which nothing else has, and a glass's lie in the tails of its bands. Against 10 measured activation energies of H₂'s reaction with dangling bonds and of the H's loss, with zero-point terms, HSE06 was 0.35 eV off on average (16% of their size). That missed our marks, but beat predicting no change between like cases. The others' mean misses were: HISS 0.36 eV (17%), r²SCAN 0.39 eV (18%). At the Si and Ge of a channel, its barriers counted from H₂ in the gas were on average 0.33 eV too low (21%), and its energies to free an H atom 0.48 eV too high (18%). Some of the measured barriers count from H₂ dissolved in the oxide, which could move that first error by 0.1 eV (6%) either way. Those are all in Si, SiGe, SiC or SiO₂, and no other material's, passivant's or step's energy was checked. r²SCAN's anharmonic X–H stretches were on average 2.6% from 12 measured ones, some of them on free surfaces. That failed our check, as it did no better between like cases than predicting no change. Against 10 measured levels of dangling bonds at Si and SiC under SiO₂, HSE06 was 0.58 eV off on average (28% of the gap). That failed our check, as it did no better between like cases than predicting no change. On Si its +1/0 levels were on average 0.31 eV too low (28%), and its 0/−1 levels 0.13 eV too high (12%). On SiC those of a C adatom over a second-layer C, which may not be the measured centre, were 2.01 eV too high (62%). Against 46 measured levels of main-group defects in bulk crystals, placed in the middle of such stacks' channels, HSE06 gave a value for 43, and was 0.13 eV off on average (7% of the gap). That missed our marks, but beat predicting no change between like cases. Against 24 measured levels of transition metals placed likewise, HSE06 was 0.18 eV off on average (13% of the gap). That passed our check. Against 9 measured levels in insulators, which are less surely assigned, HSE06 gave a value for 7, and was 0.54 eV off on average (8% of the insulator's calculated gap), mostly too low. That missed our marks, but beat predicting no change between like cases. Against 36 measured valence offsets at insulators, HSE06 was 0.73 eV off on average (36% of their size), mostly too low. That missed our marks, but beat predicting no change between like cases. HSE06's isotropic hyperfine couplings were a median of 22% from 9 measured ones. That missed our marks, but beat predicting no change between like cases. For SiO₂ on relaxed Si₀.₅Ge₀.₅(001), the HSE06 barrier for electrons from Si₀.₅Ge₀.₅ into amorphous SiO₂, as a mean over its interfaces, is 0.82 eV (27%) under one laboratory's measurement. "}, {"for": ["75%: a dangling bond on Ge, backed by two Ge and one Si, with Si₀.₂₅Ge₀.₇₅"], "about": "Plane-wave PAW DFT, with waves that fade out about a cutoff of 510 eV and end at 561, the one k-point (¼, ¼, ¼) and 0.01 eV of Gaussian smearing. The meta-GGA r²SCAN and the screened hybrid HSE06 each relaxed all the atoms, at a fixed lattice. The learned potential PET-MAD proposed the forms. Each defect is in its lowest held charge, and a group such as OH is whole unless a note says otherwise. A layer's band edges are calculated apart, in the same functional on a k-mesh, and lined up by the potential at its inner atoms. They are the bulk material's, and lack a thin layer's confinement, though a monolayer's are those of the lone sheet. A crystal's have r²SCAN's shift from spin–orbit coupling, which nothing else has, and a glass's lie in the tails of its bands. Against 10 measured activation energies of H₂'s reaction with dangling bonds and of the H's loss, with zero-point terms, HSE06 was 0.35 eV off on average (16% of their size). That missed our marks, but beat predicting no change between like cases. The others' mean misses were: HISS 0.36 eV (17%), r²SCAN 0.39 eV (18%). At the Si and Ge of a channel, its barriers counted from H₂ in the gas were on average 0.33 eV too low (21%), and its energies to free an H atom 0.48 eV too high (18%). Some of the measured barriers count from H₂ dissolved in the oxide, which could move that first error by 0.1 eV (6%) either way. Those are all in Si, SiGe, SiC or SiO₂, and no other material's, passivant's or step's energy was checked. r²SCAN's anharmonic X–H stretches were on average 2.6% from 12 measured ones, some of them on free surfaces. That failed our check, as it did no better between like cases than predicting no change. Against 10 measured levels of dangling bonds at Si and SiC under SiO₂, HSE06 was 0.58 eV off on average (28% of the gap). That failed our check, as it did no better between like cases than predicting no change. On Si its +1/0 levels were on average 0.31 eV too low (28%), and its 0/−1 levels 0.13 eV too high (12%). On SiC those of a C adatom over a second-layer C, which may not be the measured centre, were 2.01 eV too high (62%). Against 46 measured levels of main-group defects in bulk crystals, placed in the middle of such stacks' channels, HSE06 gave a value for 43, and was 0.13 eV off on average (7% of the gap). That missed our marks, but beat predicting no change between like cases. Against 24 measured levels of transition metals placed likewise, HSE06 was 0.18 eV off on average (13% of the gap). That passed our check. Against 9 measured levels in insulators, which are less surely assigned, HSE06 gave a value for 7, and was 0.54 eV off on average (8% of the insulator's calculated gap), mostly too low. That missed our marks, but beat predicting no change between like cases. Against 36 measured valence offsets at insulators, HSE06 was 0.73 eV off on average (36% of their size), mostly too low. That missed our marks, but beat predicting no change between like cases. HSE06's isotropic hyperfine couplings were a median of 22% from 9 measured ones. That missed our marks, but beat predicting no change between like cases. For SiO₂ on relaxed Si₀.₂₅Ge₀.₇₅(001), the HSE06 barrier for electrons from Si₀.₂₅Ge₀.₇₅ into amorphous SiO₂, as a mean over its interfaces, is 0.81 eV (26%) under one laboratory's measurement. On SiO₂ on relaxed Si₀.₂₅Ge₀.₇₅(001): The alloy's order has two planes of pure Ge and two of half Ge in turn, which a trend with depth will follow."}], "members": [{"member": "25%: a dangling bond on Ge, backed by three Si, with Si₀.₇₅Ge₀.₂₅", "note": "The stack was built round an H atom at this site, so a larger passivant may have less room than one that was there as the insulator grew.", "HSE06": -3.75, "HISS": -3.95, "r²SCAN": -3.81}, {"member": "50%: a dangling bond on Ge, backed by two Si and one Ge, with Si₀.₅Ge₀.₅", "note": "The stack was built round an H atom at this site, so a larger passivant may have less room than one that was there as the insulator grew.", "HSE06": -3.82, "HISS": -4.02, "r²SCAN": -3.85}, {"member": "75%: a dangling bond on Ge, backed by two Ge and one Si, with Si₀.₂₅Ge₀.₇₅", "note": "At mid-gap HSE06 has the charge −1 when bare, and 0 with the passivant. The stack was built round an H atom at this site, so a larger passivant may have less room than one that was there as the insulator grew.", "HSE06": -3.79, "HISS": -4.08, "r²SCAN": -3.83}], "agreement": {"margin": 0.05, "all methods": {"on_each_member's_sign": {"agree": 3, "disagree": 0}, "on_each_pair's_order": {"agree": 0, "disagree": 0, "too_close_to_tell": 3}}, "HISS against HSE06": {"on_each_member's_sign": {"agree": 3, "disagree": 0}, "on_each_pair's_order": {"agree": 1, "disagree": 0, "too_close_to_tell": 2}, "mean_difference": -0.23, "mean_absolute_difference_as_percent_of_the_mean_size": 6.1, "mean_absolute_difference_in_changes_between_members_as_percent_of_their_mean_size": null}, "r²SCAN against HSE06": {"on_each_member's_sign": {"agree": 3, "disagree": 0}, "on_each_pair's_order": {"agree": 0, "disagree": 0, "too_close_to_tell": 3}, "mean_difference": -0.0433, "mean_absolute_difference_as_percent_of_the_mean_size": 1.1, "mean_absolute_difference_in_changes_between_members_as_percent_of_their_mean_size": null}}}]}